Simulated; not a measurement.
{"formula": "Zn2Ga3Al7", "space_group": "P2/m", "property": "Bader charges", "method": {"name": "r²SCAN, with Bader's analysis of the density", "program": "our DFT code", "known_error": "In our tests on over 100 crystals, our DFT code's and VASP's mean charges of an element differed by 0.01 e in the median, and by about 0.3 e at most, in perchlorates, where our DFT code's match a calculation with all the electrons."}, "notes": ["Sites are numbered by element in the order of the structure's list, and are given only where an element's atoms differ by 0.05 e or more.", "A Bader charge is not an oxidation state: in a salt it's usually smaller, and in an alloy it also counts how the atoms share the space.", "Our own script averages the atoms' charges, and gives any maximum of the density on a bond between two like atoms of a non-metal or metalloid to those atoms.", "Electrons between the atoms, as in an electride, count as an atom's unless the density has a maximum there."], "caution": "The crystal's structure or ground state is in some doubt; see the notes after the results.", "structure": {"cell": {"a": 4.998, "b": 2.872, "c": 13.883, "beta": 89.1}, "sites": [["Zn", "2m", 0.3441, 0, 0.6706], ["Ga", "1a", 0, 0, 0], ["Ga", "2n", 0.1412, 0.5, 0.32], ["Al", "1e", 0.5, 0.5, 0], ["Al", "2m", 0.2532, 0, 0.4749], ["Al", "2m", 0.331, 0, 0.1626], ["Al", "2n", 0.1811, 0.5, 0.8345]], "relaxed_in": "r²SCAN", "starting_structure": "a calculated one from the Alexandria database"}, "values": {"mean_charges_e": {"Zn": -0.19, "Ga": -0.76, "Al": 0.38}, "charges_of_unlike_sites_e": {"Ga1": -0.68, "Ga2": -0.79, "Al1": 0.13, "Al2": 0.46, "Al3": 0.36, "Al4": 0.44}, "mean_basin_volumes_Å3": {"Zn": 17.1, "Ga": 20.0, "Al": 15.0}}, "ground_state": {"method": "r²SCAN", "program": "our DFT code", "energy_above_hull_meV_per_atom": 114, "magnetic_order": "none"}, "notes_on_the_results": {"notes": ["The remaining notes are on the crystal's structure and ground state.", "The crystal's relaxation moved far from the starting structure."]}, "run_times": {"this_property": ["Our DFT code, r²SCAN single point with Bader charges (12 atoms, 432 k-points): 14 s on 16 vCPUs (AMD EPYC)."]}}